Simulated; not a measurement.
{"step": "Si• + H₂O → Si–OH + H", "site": "a dangling bond on Si, backed by two Si and one O", "place": "0.6 Å into the Si from interface 2, the lower (001) face of Si under HfSiO₄", "stack": "HfSiO₄ on Si(001)", "series": ["a molecule that passivates one dangling bond and frees an H atom (at H120, a dangling bond on Si, backed by two Si and one O) in a stack of HfSiO₄ on Si(001), by the molecule", "the step X• + H₂O → X–OH + H (X is the site's own atom), at the dangling bonds in a stack of HfSiO₄ on Si(001)"], "model": "The clean cell has 234 atoms and is 10.9 × 10.9 Å in the plane. It repeats 17 Å of Si and 16 Å of amorphous HfSiO₄, with no vacuum. The cell is a periodic stack of 17 Å of Si(001), at its own r²SCAN lattice in the plane, and 16 Å of amorphous HfSiO₄, of about 5.5 g/cm³. The channel's two faces have 24 Si–O and 4 Si–H bonds, and 2 Si–Si between their own atoms. The film has just enough oxygen to close every shell. The learned potentials NEP89 and PET-MAD melted the film and cooled it over about 160 ps, with restraints that kept the faces' chosen bonds, the layers and a small dipole, and kept it from crystallising. It was chosen from several such quenches for a clean gap and a weak field in the channel, in r²SCAN. r²SCAN made and undid 24 defects in it, to let it settle, and relaxed its atoms and its period. A real interface has many local structures, and this is only one model.", "method": "Plane-wave PAW DFT in our DFT code, with waves that fade out about a cutoff of 510 eV and end at 561, the one k-point (¼, ¼, ¼) and 0.01 eV of Gaussian smearing. A model of springs sketched routes for this step, with its possible partners and the sides from which they meet. PET-MAD and another learned potential followed those, and proposed 8 routes. The meta-GGA r²SCAN took a single point at each one's top, and relaxed the ends of each, with all atoms free in a fixed lattice. It ran a climbing-image nudged elastic band of five inner images on 3 of them, and the one with about the lowest top is given, with a preference for the named bonds and for low ends. The screened hybrid HSE06 then relaxed that route's ends and band again. The values in the double range-separated hybrid HISS and the long-range corrected hybrid LC-ωPBE are single points on HSE06's structures. The values in r²SCAN+rVV10 and the GGA RPBE are single points on r²SCAN's structures. The periodic images of each stage's fitted dipole are removed by this study's own model of layered dielectrics. Every functional's start, top and end were solved with a search for lower electronic states. This is one step at one site of one model, and another mechanism can be lower. The energies have no vibrations, tunnelling or temperature.", "known_errors": "Against 10 measured activation energies of H₂'s reaction with dangling bonds and of the H's loss, with zero-point terms, HSE06 was 0.35 eV off on average (16% of their size). That missed our marks, but beat predicting no change between like cases. The others' mean misses were: HISS 0.36 eV (17%), r²SCAN 0.39 eV (18%). At the Si and Ge of a channel, its barriers counted from H₂ in the gas were on average 0.33 eV too low (21%), and its energies to free an H atom 0.48 eV too high (18%). Some of the measured barriers count from H₂ dissolved in the oxide, which could move that first error by 0.1 eV (6%) either way. Those are all in Si, SiGe, SiC or SiO₂, and no other material's, passivant's or step's energy was checked. In 162 cases drawn at random, a wider search from another seed found a top over 0.1 eV lower in r²SCAN for 11, by up to 1.05 eV (65% of its barrier). In 124 cases, VASP's r²SCAN barrier on the same structures differed by 0.01 eV on average (0.9%). A site alone was relaxed once from the clean stack's structure, with no search for lower forms. ", "notes": ["In HSE06 and r²SCAN the step between the relaxed ends differs from its name, as O210–H236 also breaks and Si2–O235 is bonded at both ends.", "In HSE06 and r²SCAN the H that is given off ends bonded to Si13, and not as a free atom.", "In r²SCAN another route's end, with the products placed otherwise, lies 0.22 eV under this one's, so the barrier from there is that much higher.", "In HSE06, HISS, r²SCAN, r²SCAN+rVV10 and RPBE the start has an electron in the stack's own bands, or on atoms further from the site. Its energy then may depend on this thin cell, so no barrier or reaction energy uses it.", "In LC-ωPBE the start has spin or a change of bonds elsewhere in the stack. Its energy then depends on this thin cell, so no barrier or reaction energy uses it."], "conventions": "The reaction energy is the end's less the start's. Each is this route's own local minimum, with the reactants or the products side by side, and their lowest form can lie well under it. Atoms keep their numbers in the clean stack, but for added ones and the site's own H, which follow those, and z runs across the layers. Each near atom is given in one periodic image, so a bond may cross the cell's edge. An IAO charge is an atom's charge in our DFT code's intrinsic atomic orbitals.", "bonds_in_HSE06": {"broken": ["O210–H236", "O235–H237"], "formed": ["Si13–H237", "Hf145–O210", "O160–Hf179"]}, "reverse_barrier_eV": {"HSE06": 0.7, "HISS": 0.86, "LC-ωPBE": 0.9, "r²SCAN": 0.72, "r²SCAN+rVV10": 0.7, "RPBE": 0.51}, "eV over the neutral dangling bond alone and H₂O in the gas": {"top": {"HSE06": 0.44, "HISS": 0.54, "LC-ωPBE": 0.67, "r²SCAN": 0.18, "r²SCAN+rVV10": -0.03, "RPBE": 0.79}, "end": {"HSE06": -0.26, "HISS": -0.32, "LC-ωPBE": -0.22, "r²SCAN": -0.54, "r²SCAN+rVV10": -0.73, "RPBE": 0.29}}, "paths": {"HSE06": {"distance_along_it_angstrom": [0.0, 0.54, 1.08, 1.65, 2.13, 2.82, 3.39], "uncorrected_energy_eV": [0.0, 0.01, 0.04, 0.16, 0.73, 0.09, 0.02], "lengths_angstrom": {"Si2–O235": [1.7, 1.7, 1.71, 1.78, 1.72, 1.62, 1.62], "Si13–H237": [3.12, 2.84, 2.76, 2.54, 1.99, 1.54, 1.54], "Hf145–O210": [3.17, 3.13, 3.07, 3.03, 2.95, 2.82, 2.62], "O160–Hf179": [3.13, 2.99, 2.64, 2.42, 2.38, 2.35, 2.3], "O210–H236": [1.05, 1.06, 1.08, 1.34, 1.55, 1.61, 1.67], "O235–H237": [0.96, 0.97, 0.97, 0.98, 1.26, 2.04, 2.32]}}, "r²SCAN": {"distance_along_it_angstrom": [0.0, 0.59, 1.04, 1.56, 2.12, 2.98, 3.36], "uncorrected_energy_eV": [0.0, 0.01, 0.03, 0.1, 0.59, -0.11, -0.14], "lengths_angstrom": {"Si13–H237": [3.13, 2.82, 2.77, 2.6, 2.0, 1.54, 1.54], "Hf145–O210": [3.16, 3.11, 3.06, 3.02, 2.95, 2.71, 2.61], "O160–Hf179": [3.11, 2.92, 2.63, 2.41, 2.36, 2.32, 2.29], "O210–H236": [1.06, 1.07, 1.09, 1.32, 1.55, 1.64, 1.68], "O235–H237": [0.97, 0.97, 0.97, 0.98, 1.25, 2.18, 2.33]}}}, "hydrogen's_vibrations_in_r²SCAN": {"moving_atoms_with_all_others_held": ["H236", "H237"], "harmonic_modes_per_cm": {"start": [246, 864, 1044, 1349, 2021, 3628], "top": ["1354i", 689, 817, 971, 1221, 2817], "end": [489, 548, 562, 894, 1830, 3460]}, "zero_point_energy_to_add_eV": {"barrier": {"H": -0.163, "D": -0.116}, "reverse_barrier": {"H": -0.078, "D": -0.056}, "reaction_energy": {"H": -0.085, "D": -0.06}}}, "rates": {"about": "Estimates as (kT/h) exp(−barrier/kT), with any zero-point term above, and with no entropy or tunnelling. They are for atoms that already lie as at that end, so the supply of a reactant isn't in them. A barrier under 0.15 eV has none, nor has a path with no top between its ends, or an end that is held or that lies over a dip. The isotope ratio is from the harmonic partition functions of the modes above. An error of 0.1 eV is a factor of 18 at 125 °C, and of 6 at 400 °C.", "reverse at 125 °C": {"log10_per_second": {"HSE06": 5.0, "HISS": 3.0, "LC-ωPBE": 2.5, "r²SCAN": 4.8, "r²SCAN+rVV10": 5.0, "RPBE": 7.5}, "spread_in_decades": 5.0, "rate_over_that_with_D_for_every_moving_H": 2.4}, "reverse at 400 °C": {"log10_per_second": {"HSE06": 8.5, "HISS": 7.3, "LC-ωPBE": 7.0, "r²SCAN": 8.3, "r²SCAN+rVV10": 8.5, "RPBE": 9.9}, "spread_in_decades": 2.9, "rate_over_that_with_D_for_every_moving_H": 1.9}}, "electrons_in_HSE06": {"gap of Si, eV": 1.13, "start": {"iao_charges": {"O235": -0.77, "H236": 0.38, "H237": 0.41, "Si2": 0.99}, "hirshfeld_spins": {"Si28": 0.02, "Si25": 0.02, "Si30": 0.02, "Si34": 0.02}}, "top": {"iao_charges": {"O235": -0.72, "H236": 0.38, "H237": 0.19, "Si2": 0.98}, "hirshfeld_spins": {"H237": 0.14, "Si13": 0.12, "O235": 0.09, "Si5": 0.09}, "localised orbitals over the valence edge of Si": [{"eV": 0.98, "spin": "up", "filling": 1.0, "largest_shares": {"H237": 0.17, "Si22": 0.1, "Si5": 0.08, "Si13": 0.07}}]}, "end": {"iao_charges": {"O235": -0.84, "H236": 0.38, "H237": -0.04, "Si2": 1.05}, "hirshfeld_spins": {"Si22": 0.23, "H237": 0.13, "Si13": 0.1, "Si5": 0.1}, "localised orbitals over the valence edge of Si": [{"eV": 0.08, "spin": "up", "filling": 1.0, "largest_shares": {"Si22": 0.19, "H237": 0.12, "Si13": 0.08, "Si5": 0.07}}, {"eV": 0.99, "spin": "down", "filling": 0.0, "largest_shares": {"Si22": 0.2, "H237": 0.13, "Si5": 0.09, "Si13": 0.07}}]}}, "ends_in_HSE06": {"start": [{"atom": "O235", "bonds_angstrom": {"H237": 0.962, "H236": 1.335, "Si2": 1.701}, "bond_angles_degrees": [115.5, 116.1, 125.6]}, {"atom": "H236", "bonds_angstrom": {"O210": 1.051, "O235": 1.335}, "bond_angles_degrees": [169.0]}, {"atom": "H237", "bonds_angstrom": {"O235": 0.962}}, {"atom": "Si2", "bonds_angstrom": {"O117": 1.646, "O235": 1.701, "Si10": 2.288, "Si9": 2.301}, "bond_angles_degrees": [98.6, 106.7, 107.4, 109.2, 110.4, 123.9]}], "end": [{"atom": "O235", "bonds_angstrom": {"H236": 0.967, "Si2": 1.621}, "bond_angles_degrees": [122.4]}, {"atom": "H236", "bonds_angstrom": {"O235": 0.967}}, {"atom": "H237", "bonds_angstrom": {"Si13": 1.538}}, {"atom": "Si2", "bonds_angstrom": {"O235": 1.621, "O117": 1.641, "Si10": 2.305, "Si9": 2.312}, "bond_angles_degrees": [101.1, 105.3, 108.1, 110.7, 113.3, 118.2]}]}, "near_atoms_in_HSE06_angstrom": {"start": {"H237": [-0.37, 0.54, -0.58], "O235": [-1.29, 0.26, -0.58], "H236": [-1.69, -0.47, -1.62], "Si13": [1.88, -0.6, 1.24], "Si2": [-2.31, 1.13, 0.47], "Si5": [1.03, -2.44, -0.12], "Si21": [0.6, 0.85, 2.64], "Si10": [-0.73, 2.42, 1.5], "O123": [0.65, -2.31, -1.71], "O210": [-1.97, -0.87, -2.55], "O124": [2.76, 1.18, -1.29], "Si6": [3.51, 0.59, 0.05], "O148": [-1.04, 1.52, -3.45], "Si228": [-1.13, -0.08, -3.74], "O125": [0.58, 3.46, -1.65], "O117": [-3.33, 2.1, -0.38], "Si7": [0.22, 3.93, -0.11], "Si9": [-3.61, -0.43, 1.57], "O180": [0.1, -0.93, -4.17], "Hf145": [0.25, -2.88, -3.61], "Hf230": [-3.18, -2.76, -2.56], "O119": [-4.24, -2.05, -1.11], "Si20": [-2.14, 3.67, 2.89], "O161": [-2.29, 0.15, -4.92], "Si3": [-4.42, 3.28, 0.02], "O160": [-1.52, -3.56, -3.25], "Si17": [-4.96, 0.99, 2.8], "Hf179": [-3.44, 4.91, -2.76]}, "top, those over 0.1 Å from the start": {"H237": [0.0, 0.0, 0.0], "O235": [-1.11, 0.24, -0.54], "H236": [-1.39, -0.44, -1.22], "Si13": [1.63, -0.52, 1.01], "Si2": [-2.28, 1.07, 0.4], "Si5": [0.97, -2.56, -0.16], "O123": [0.43, -2.57, -1.7], "O210": [-1.89, -1.08, -2.54], "O124": [2.81, 1.34, -1.33], "Si6": [3.42, 0.65, 0.03], "O148": [-0.96, 1.42, -3.41], "Si228": [-1.1, -0.19, -3.68], "O117": [-3.3, 2.03, -0.46], "O180": [0.09, -1.1, -4.16], "Hf145": [0.02, -3.06, -3.62], "O119": [-4.42, -2.0, -1.19], "Si3": [-4.32, 3.3, -0.12], "O160": [-1.75, -3.95, -3.34], "Hf179": [-3.18, 5.1, -2.86]}, "end, those over 0.1 Å from the start": {"H237": [0.75, 0.13, -0.05], "O235": [-1.42, 0.37, -0.84], "H236": [-1.7, -0.42, -1.32], "Si13": [1.7, -0.48, 1.0], "Si2": [-2.35, 1.08, 0.29], "Si5": [0.99, -2.57, -0.15], "Si10": [-0.79, 2.36, 1.41], "O123": [0.47, -2.59, -1.69], "O210": [-1.78, -1.29, -2.74], "O124": [2.86, 1.36, -1.3], "O148": [-0.93, 1.38, -3.48], "Si228": [-1.03, -0.23, -3.76], "O117": [-3.43, 2.09, -0.41], "O180": [0.19, -1.1, -4.23], "Hf145": [-0.03, -3.05, -3.6], "O119": [-4.32, -1.97, -1.18], "Si3": [-4.39, 3.39, -0.1], "O160": [-1.77, -4.05, -3.35], "Hf179": [-3.18, 5.08, -2.88]}}, "other_routes_in_r²SCAN": ["Its top lies 0.20 eV over the given one's, and in it Si228–O235 also breaks.", "Its top lies 0.20 eV over the given one's, and in it Si228–O235 also breaks."], "run_times": ["r²SCAN relaxation in our DFT code (234 atoms): 97 s on 16 vCPUs (AMD EPYC).", "r²SCAN single point with a search for lower states in our DFT code, 5 runs (233 to 236 atoms): 191 to 1,476 s each on 16 vCPUs (AMD EPYC, Intel Xeon).", "sketches of the reaction's routes from a model of springs: 4 s on 2 vCPUs (AMD EPYC).", "searches for saddles and their ends with a learned potential, and not DFT (236 atoms): 47 s on one shared H100.", "r²SCAN single point in our DFT code, 8 runs (236 atoms): 118 to 265 s each on 16 vCPUs (AMD EPYC 9755, Intel Xeon).", "r²SCAN relaxation of a reaction's end in our DFT code, 17 runs (233 to 236 atoms): 286 to 815 s each on 16 vCPUs (AMD EPYC, AMD EPYC 9755, Intel Xeon, Intel Xeon 6975P-C).", "search of the reaction's routes with the learned potential PET-MAD (236 atoms): 818 s on 16 vCPUs (AMD EPYC).", "r²SCAN elastic band in our DFT code, 3 runs (236 atoms): 2,839 to 6,884 s each on 32 vCPUs (AMD EPYC 9755, Intel Xeon).", "HSE06 relaxation in our DFT code (234 atoms): 419 s on 16 vCPUs (AMD EPYC).", "HSE06 single point with a search for lower states in our DFT code, 2 runs (233 to 234 atoms): 42 to 46 s each on one H200.", "HSE06 relaxation of a reaction's end in our DFT code (236 atoms): 2,001 s on 16 vCPUs (Intel Xeon).", "HSE06 relaxation of a reaction's end in our DFT code (236 atoms): 31 s on one H100.", "HSE06 elastic band in our DFT code (236 atoms): 264 s on one H100.", "HSE06 single point with a search for lower states in our DFT code, 3 runs (236 atoms): 47 to 58 s each on one H100.", "HSE06 relaxation of a reaction's end in our DFT code (233 atoms): 31 s on one H200.", "HISS single point with a search for lower states in our DFT code, 5 runs (233 to 236 atoms): 62 to 94 s each on one H100.", "RPBE single point with a search for lower states in our DFT code, 5 runs (233 to 236 atoms): 123 to 487 s each on 16 vCPUs (AMD EPYC, Intel Xeon).", "r²SCAN+rVV10 single point with a search for lower states in our DFT code, 5 runs (233 to 236 atoms): 193 to 1,370 s each on 16 vCPUs (AMD EPYC, AMD EPYC 9755, Intel Xeon).", "LC-ωPBE single point with a search for lower states in our DFT code, 3 runs (236 atoms): 102 to 268 s each on one H100.", "LC-ωPBE single point with a search for lower states in our DFT code, 2 runs (233 to 234 atoms): 92 to 99 s each on one H200.", "r²SCAN displacements of hydrogen in our DFT code, 3 runs (236 atoms): 1,035 to 1,327 s each on 16 vCPUs (Intel Xeon)."]}